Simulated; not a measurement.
{"formula": "GdMnGe2O7", "space_group": "Cmme", "property": "Mössbauer parameters", "of": {"nucleus": "155Gd"}, "method": {"name": "r²SCAN", "program": "dft", "known_error": "In our tests its isomer shifts missed 17 measured ones by 0.02 mm/s on average, of a range of 0.7."}, "notes": ["The parameters are for atoms at rest. Velocities are for the γ ray of 86.5 keV. They are calculated without the U, on the structure and in the magnetic order that r²SCAN+U gave. The coupling is eQVzz, for the ground level's tabulated quadrupole moment Q of +1270 mb (Stone, IAEA, INDC(NDS)-0833, 2021).", "The isomer shift is against a source in SmPd₃, from the density at the nucleus by a straight line that is fitted to the measured shifts of 17 sites. Thirteen of those sites are in closely related silicides, and none is in an oxide. In our tests on three metals, Vzz was 0.4 to 1.6 times the measured one.", "Spin–orbit coupling is left out, which can move the gradients at and beside Gd. In our tests it moved some heavy elements' by next to nothing, and Bi's in Bi₂Se₃ by over half.", "The gradients are those of the magnetic state, whose order, uneven filling of the orbitals or slight distortion can give a site a gradient or an asymmetry that the structure's symmetry forbids.", "The remaining notes are on the crystal's structure and ground state.", "In our tests on oxides, the gap in r²SCAN with a U missed measured ones by 0.5 eV on average, and was about as often too wide as too narrow.", "r²SCAN+U can choose the wrong magnetic order, or give one to a crystal that really has none."], "caution": "The crystal's structure or ground state is in some doubt; see the notes after the results.", "structure": {"cell": {"a": 7.867, "b": 13.531, "c": 4.751}, "sites": [["Gd", "4a", 0.25, 0, 0], ["Mn", "4e", 0.25, 0.25, 0], ["Ge", "8m", 0, 0.137, 0.4802], ["O", "4g", 0, 0.25, 0.685], ["O", "8m", 0, 0.0468, 0.7391], ["O", "16o", 0.1726, 0.1459, 0.2421]], "relaxed_in": "r²SCAN+U (U = 1.7 eV on Mn)", "starting_structure": "a calculated one from the Materials Project"}, "values": {"sites": {"Gd": {"isomer_shift_mm_per_s": 0.55, "quadrupole_coupling_mm_per_s": 7.84, "Vzz_1e21_V_per_m2": 17.8, "asymmetry": 0.57, "Vzz_axis": "along c"}}}, "ground_state": {"method": "r²SCAN+U", "program": "dft", "energy_above_hull_meV_per_atom": 0, "magnetic_order": "antiferromagnetic", "kind_of_order_is_decided_in_this_method": false}, "notes_on_the_results": {"notes": ["No hyperfine field is given, since in our tests at Eu and Gd its contact part was 3 to 8 times the whole measured field.", "The remaining notes are on the crystal's structure and ground state.", "The magnetic order is undecided, since the lowest states are too close to rank with confidence.", "The electrons with a U may settle in several states, and this is the lowest that a search found in this cell."]}, "run_times": {"this_property": ["r²SCAN single point (22 atoms, 45 k-points, spin-polarised): 1.8 min on 4 vCPUs (AMD EPYC).", "r²SCAN single point (22 atoms, 160 k-points, spin-polarised): 80 s on 16 vCPUs (AMD EPYC).", "r²SCAN single point with electric field gradients (22 atoms, 160 k-points, spin-polarised): 74 s on 16 vCPUs (AMD EPYC).", "Together these used 48 vCPU-minutes."]}}